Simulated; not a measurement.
{"formula": "ZnSe", "space_group": "F-43m", "property": "the electronic and static permittivities, Born charges and optical vibrations at Γ", "method": {"name": "the dielectric response, starting from the crystal as relaxed in HSE06", "program": "our DFT code", "run_in": "HSE06", "as_run": ["Our DFT code calculated the response to a field and the vibrations at Γ by perturbation theory in HSE06, for the relaxed crystal."], "by_quantity": ["birefringence: HSE06, of the electrons alone, at long wavelengths; in size", "refractive index: HSE06, of the electrons alone, at long wavelengths"], "in_general": "Perturbation theory gives the electronic permittivity and, except in most magnets, the Born charges. Where it can't take the ground state's functional, another stands in. Harmonic vibrations give the ions' part. Against measurements, r²SCAN's electronic permittivity was typically 5% off (HSE06's 2%), at worst 31% high or 66% low, and the top frequency 3%. Across 120 crystals, r²SCAN's static permittivity was typically 4% off below 20, and 21% above. Our DFT code gives the electrons' response and force constants. A repeat uses VASP. Our own scripts take slopes where runs give only forces or Berry phases, impose symmetry and sum rules, find the modes, and apply Gonze and Lee's formulas."}, "notes": ["Our DFT code calculated the response to a field and the vibrations at Γ by perturbation theory in HSE06, for the relaxed crystal."], "structure": {"cell": {"a": 5.703}, "sites": [["Zn", "4a", 0, 0, 0], ["Se", "4c", 0.25, 0.25, 0.25]], "relaxed_in": "HSE06", "starting_structure": "a measured one from the Crystallography Open Database"}, "values": {"electronic_permittivity": 6.04, "static_permittivity": 9.2, "refractive_index": 2.458, "birefringence": 0, "lowest_optical_vibration_at_Γ_in_cm⁻¹": 202, "highest_vibration_at_Γ_without_the_longitudinal_shift_in_cm⁻¹": 202, "highest_vibration_at_Γ_with_the_longitudinal_shift_in_cm⁻¹": 250}, "notes_on_the_results": {"notes": ["Electronic permittivity ε∞, with the ions held: 6.04. Well below the gap and above the vibrations, the mean gives a refractive index of 2.458.", "Born charges in e, as means over directions: Zn +2.09, Se −2.09.", "Static permittivity, with the ions free and the cell held: 9.20. The ions' part comes from the vibration at 202 cm⁻¹, whose kinetic energy is 55% Zn and 45% Se.", "Optical vibrations at Γ, without the longitudinal shift, in cm⁻¹: 202* (×3). Those marked * are infrared-active. With the field that a long polar wave brings, the highest frequency in any direction is 250 cm⁻¹."]}, "run_times": {"this_calculation": ["Our DFT code, HSE06 DFPT Γ-point phonons with their ground state (2 atoms, 7×7×7 k-mesh): 37 s on 16 vCPUs (Intel Xeon).", "Our DFT code, HSE06 single point (2 atoms, 5×5×5 k-mesh): 3 s on 16 vCPUs (Intel Xeon).", "Our DFT code, HSE06 DFPT permittivity and Born charges with their ground state (2 atoms, 5×5×5 k-mesh, 6×6×6 k-mesh for the field's response in a reduced basis, 3×3×3 k-mesh for the exact exchange in that response): 25 s on 16 vCPUs (Intel Xeon).", "Together these used 17 vCPU-minutes."]}}